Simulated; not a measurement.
{"formula": "Sc2Co3Zn", "space_group": "R-3m", "property": "magnetic ground state among collinear orders", "method": {"name": "r²SCAN", "program": "dft", "known_error": "On metals of V to Ni other than oxides and halides in our tests, it told rightly whether a magnet has a net moment or is an antiferromagnet in 82 of 96, made strong magnets' net moments 14% too large on average, and gave moments to 13 of 22 that have no magnetic order. Its competing phases and elements may have used any of our builds. Put on one zero, their energies agreed within 0.13 meV per atom in nine of ten, but about one magnetic run in fifty ended in another state."}, "notes": ["The moments are spins alone, and a site's is that within a sphere whose radius is about 0.4 of its atom's shortest bond.", "The polarisation is averaged over about 0.1 eV.", "Moments that are too large can reverse the polarisation's sign, as they do in iron.", "r²SCAN puts the magnetic metals Cr, Fe and Co too low in energy beside many of their compounds, so one that has been made can seem unstable, most of all where that element is among its competing phases.", "In our tests r²SCAN made most magnetic metals' net moments too large, a few by over half. A weak moment can be several times too large, and even a large one may not be real."], "caution": "Some of these results are doubtful; see the notes after them.", "structure": {"cell": {"a": 4.892, "c": 12.585}, "sites": [["Sc", "6c", 0, 0, 0.3825], ["Co", "9d", 0.5, 0, 0.5], ["Zn", "3a", 0, 0, 0]], "relaxed_in": "r²SCAN", "starting_structure": "a calculated one from the Alexandria database"}, "values": {"magnetic_order": "ferromagnetic", "kind_of_order_is_decided_in_this_method": true, "net_moment_μB_per_formula_unit": 3.81, "magnetisation_T": 0.51, "site_moments_μB": {"Sc": -0.26, "Co": 1.66}, "spin_polarisation_at_fermi_level_percent": 5, "list_of_orders": [{"order": "parallel spins", "energy_meV_per_magnetic_atom": 0}, {"order": "spins opposed in none of the Co–Co pairs at 2.45 Å and half at 4.43 Å", "energy_meV_per_magnetic_atom": 15.0}, {"order": "spins opposed in none of the Co–Co pairs at 2.45 Å and all at 4.43 Å", "energy_meV_per_magnetic_atom": 23}, {"order": "spins opposed in 1/3 of the Co–Co pairs at 2.45 Å and 1/3 at 4.43 Å", "energy_meV_per_magnetic_atom": 136}]}, "ground_state": {"method": "r²SCAN", "program": "dft", "energy_above_hull_meV_per_atom": 9}, "notes_on_the_results": {"notes": ["By their coarse meshes of k-points, the list's energies can be several meV off.", "The opposed moments on Sc are too small to count in the order's name, and over 0.5 μB they would make it ferrimagnetic.", "This is the lowest state found from nine collinear starts. The list's distances and energies, per Co, are from rougher runs with fewer k-points, on the structure relaxed from parallel spins. With the two compared states relaxed and with the full k-points, the best other state of short period (spins opposed in none of the pairs at 2.45 Å and all at 4.43 Å) lies 23 meV per Co higher. An order that turns over less often, as with two layers up and two down, or unevenly, as with one spin in four, lies closer to parallel spins, at +15.6 meV per Co with the full k-points, but isn't counted as the best other state. The list leaves out further states, from +207 up."]}}